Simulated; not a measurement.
{"material": "amorphous SiO₂/largely crystalline HfO₂ with an oxide layer of 75% Y and 25% Eu", "family": "dipole layers between amorphous silica and largely crystalline hafnia", "design": {"dopant": "Y", "codopant": "Eu", "share": 25}, "added_cations_1e14_per_cm2": {"Eu": 1.81, "Y": 5.44}, "method": "Learned potentials made this structure. NEP89 quenched the two films, and PET-MAD relaxed them, and then, with every mass set to 25 u, melted the middle of the stack at 5000 K, held it at 3200 K for 4.5 ps, cooled it to 1400 K in 9 ps and then to 100 K, and relaxed it. r²SCAN in VASP at 420 eV (PAW, Γ point, dipole correction) then relaxed it for up to 12 steps, towards 0.12 eV/Å. Atoms tagged 0 stayed where the potentials put them, and those tagged 2 moved as one body. A threshold shift is the vacuum step of a blank, which is the same stack with a layer of HfO₂, less this stack's. The learned potential is poor for open 4f shells, so it melted Y in place of Eu, and only the DFT relaxation tells the two apart. There Eu is trivalent, with its 4f electrons held in the core, so their levels are left out of the gap. Our DFT code has no PAW file of Eu, Gd or Yb with 4f in the core, so VASP calculated these cells. The undoped ones are our DFT code's.", "check_against_measurements": "This method missed its check: for six elements, differences between mean shifts were 0.32 V off, where 0.25 was allowed and predicting no change gives 0.44. That supports a large change's direction, and not its size. The other quantities are unchecked. No measured shift was compared for Eu. Measured with Y alone, in other stacks: −0.14 V for 0.1 nm of its oxide, and −0.22 V for 0.7 nm (Zheng et al., IEEE Transactions on Electron Devices, 2022).", "limits": "There is no silicon channel, gate metal or fixed charge, and the layer was put at the interface by hand. The potentials have no explicit long-range electrostatics. PET-MAD's energies favour large dipoles more than r²SCAN's do, so it probably exaggerates differences between layers. The slab's free faces can set its gap. The melt's height is fixed by an assumed volume for each oxide, which the added thickness mostly repeats.", "note": "This is one small glass. Its step scatters from glass to glass by 0.6 to 1.2 V, depending on the layer, so only the mean of many is a prediction. A state's shares are of its weight inside VASP's PAW spheres, and another division would give other shares.", "zero_of_the_shifts": "The blank only adds HfO₂ to HfO₂, which should shift nothing, yet its vacuum step lies 0.26 ± 0.05 V from that of the stack with no layer, for an unknown cause. So the zero of these shifts is unsure by about that much, and those from the blank were mostly more negative than the measured ones.", "threshold_shift_of_all_cells_V": {"mean": -0.601, "standard_error": 0.073, "cells": 128, "mean_from_the_stack_with_no_layer": -0.336}, "r2SCAN": {"vacuum_step_hafnia_less_silica_eV": -1.604, "slab_gap_eV": 4.127, "highest_filled_state_shares": {"O": 0.96, "Si": 0.01, "Hf": 0.01, "Eu": 0.0, "Y": 0.03}, "lowest_empty_state_shares": {"O": 0.14, "Si": 0.0, "Hf": 0.85, "Eu": 0.0, "Y": 0.0}, "threshold_shift_V": -0.041, "largest_force_left_eV_per_angstrom": 0.097, "dopants": {"Eu": {"effective_coordination_number": 5.54, "oxygen_bond_angstrom": 2.294, "share_of_its_oxygens_on_Si": 0.25, "share_of_its_oxygens_on_Hf": 0.75}, "Y": {"effective_coordination_number": 6.0, "oxygen_bond_angstrom": 2.304, "share_of_its_oxygens_on_Si": 0.38, "share_of_its_oxygens_on_Hf": 0.76}}, "Si_O_Si_bridges": 42, "oxygens_on_one_Si": 12, "O_O_bonds": 0}, "structure_from_the_learned_potentials": {"cell_angstrom": [10.5, 10.5, 29.0], "elements": "O O O O O O Si Si Si O O O Si O Si Si Si Si O O O O O Si O O O Si O O Si O O O Si O O O Si O O Si O O O O O Si Si O Si O O O O O Si O O Si O Si O Si Si Si O O Si O O O O Hf Hf O Hf Hf O O Hf O O O Hf O O O O O O O Hf O Hf O O O O O Hf Hf O O O Hf Hf Hf O Hf O Hf O O O Hf O Hf O O O O O Hf O O O O O Hf O O Hf O Hf O O O Hf O O Hf Hf O Eu Y O Y O O O Y O O Eu O O Y O Y O O O Y", "tags": "11001100000011010001100001110101101101101100000100001011100001010101011112222112122221212122212121222122211211112112121221211112221211111111221211111111111111111111", "positions_angstrom": [[1.007, 4.426, 11.158], [3.419, 5.26, 10.392], [2.245, 6.961, 5.825], [9.739, 0.756, 5.038], [1.257, 1.04, 10.784], [6.267, 10.376, 10.349], [4.377, 3.445, 6.606], [8.325, 4.834, 6.386], [2.793, 5.748, 6.753], [3.972, 4.904, 5.974], [1.731, 2.239, 8.676], [9.006, 8.667, 5.366], [1.3, 9.864, 13.244], [7.723, 9.891, 12.452], [6.05, 4.673, 8.614], [7.506, 0.443, 11.266], [5.438, 9.182, 6.442], [8.047, 7.608, 6.163], [8.058, 1.578, 6.809], [3.098, 2.796, 10.943], [3.881, 7.794, 10.542], [2.16, 9.079, 7.575], [0.265, 2.458, 6.615], [9.608, 6.411, 8.397], [4.755, 3.789, 8.166], [6.78, 3.978, 9.908], [3.015, 4.614, 12.955], [10.478, 0.063, 10.718], [3.973, 8.956, 5.767], [9.782, 5.951, 12.496], [6.451, 1.424, 6.686], [7.105, 1.987, 11.666], [2.764, 1.914, 16.467], [10.213, 9.863, 7.245], [10.017, 5.029, 11.156], [8.974, 3.804, 11.331], [1.187, 9.284, 5.168], [5.576, 6.126, 9.187], [3.304, 3.433, 16.434], [9.506, 5.06, 7.499], [9.551, 5.983, 9.937], [2.635, 4.29, 11.409], [5.422, 9.258, 8.085], [1.712, 4.614, 7.225], [3.032, 2.526, 6.492], [6.487, 8.022, 6.036], [5.645, 2.652, 5.974], [4.024, 6.489, 9.548], [9.346, 2.083, 5.949], [3.34, 6.514, 8.066], [2.411, 8.58, 6.039], [6.914, 4.845, 7.233], [3.874, 7.241, 13.291], [8.411, 7.38, 7.772], [0.417, 9.413, 9.683], [8.97, 0.586, 10.455], [2.535, 1.637, 9.964], [0.404, 7.352, 8.168], [8.251, 6.157, 5.449], [1.647, 2.975, 7.247], [6.047, 0.08, 5.883], [3.065, 7.902, 11.999], [5.942, 1.275, 8.219], [7.348, 3.568, 11.398], [10.173, 9.781, 5.624], [5.274, 0.087, 9.095], [8.738, 3.546, 5.465], [3.755, 0.598, 9.549], [0.667, 8.96, 8.189], [6.862, 4.478, 12.699], [1.702, 7.071, 11.91], [4.363, 1.257, 18.798], [3.688, 6.595, 17.856], [2.087, 4.418, 22.43], [9.084, 4.412, 22.436], [0.336, 0.277, 22.138], [0.341, 7.002, 23.531], [7.351, 8.032, 19.852], [2.112, 4.143, 20.379], [7.338, 5.527, 22.151], [7.094, 7.936, 16.028], [7.338, 0.278, 22.145], [5.59, 5.858, 23.962], [0.32, 2.998, 21.947], [3.837, 1.749, 23.531], [5.296, 6.752, 15.83], [2.086, 0.609, 23.948], [9.964, 6.402, 14.964], [5.584, 3.046, 23.915], [2.003, 9.3, 20.287], [2.096, 8.302, 23.894], [3.854, 8.251, 21.942], [0.332, 1.75, 23.53], [1.87, 1.763, 19.561], [3.845, 7.004, 23.53], [10.3, 1.182, 17.241], [9.091, 8.299, 23.908], [2.257, 9.438, 16.253], [2.091, 5.862, 23.954], [2.079, 3.048, 23.897], [5.591, 9.663, 22.426], [9.083, 0.223, 18.544], [9.087, 0.604, 23.956], [3.84, 0.278, 22.136], [5.595, 8.3, 23.906], [7.448, 2.892, 19.76], [5.666, 10.298, 18.324], [5.59, 4.413, 22.438], [7.658, 6.511, 17.305], [3.666, 2.864, 19.803], [1.785, 6.696, 19.554], [1.802, 5.699, 17.658], [5.582, 0.603, 23.954], [9.044, 4.239, 20.271], [0.261, 4.264, 18.234], [7.335, 1.75, 23.538], [5.558, 3.714, 20.151], [9.086, 9.663, 22.429], [1.176, 0.72, 14.066], [9.094, 5.856, 23.96], [3.845, 2.999, 21.949], [0.203, 9.383, 18.25], [3.842, 5.526, 22.146], [0.374, 8.101, 19.808], [5.765, 9.447, 20.19], [7.344, 6.799, 14.246], [3.529, 3.973, 18.033], [9.078, 3.047, 23.914], [7.333, 2.996, 21.953], [2.089, 9.668, 22.422], [9.078, 9.476, 20.293], [0.337, 5.524, 22.145], [3.761, 8.146, 16.45], [3.882, 9.169, 18.24], [0.399, 3.044, 19.852], [9.037, 6.881, 19.875], [9.298, 1.738, 19.845], [5.874, 6.758, 19.489], [8.725, 5.184, 14.051], [8.701, 8.95, 15.394], [0.335, 8.249, 21.945], [7.343, 7.004, 23.537], [9.065, 5.463, 18.457], [7.344, 8.248, 21.948], [8.996, 8.408, 13.304], [0.275, 8.351, 16.18], [0.746, 8.528, 14.034], [5.596, 5.349, 17.698], [2.091, 6.878, 15.961], [7.561, 9.17, 18.131], [2.683, 9.464, 12.445], [5.079, 5.516, 13.914], [7.157, 1.228, 18.583], [1.938, 4.256, 15.988], [3.752, 7.692, 19.838], [7.487, 4.116, 18.2], [5.59, 9.314, 16.414], [0.601, 2.238, 15.51], [9.53, 3.569, 14.718], [2.214, 0.223, 18.04], [4.638, 4.046, 15.719], [10.491, 9.841, 12.177], [0.037, 6.764, 17.737], [1.479, 6.205, 13.86]]}, "structure_after_r2SCAN": {"cell_angstrom": [10.5, 10.5, 29.0], "elements": "O O O O O O Si Si Si O O O Si O Si Si Si Si O O O O O Si O O O Si O O Si O O O Si O O O Si O O Si O O O O O Si Si O Si O O O O O Si O O Si O Si O Si Si Si O O Si O O O O Hf Hf O Hf Hf O O Hf O O O Hf O O O O O O O Hf O Hf O O O O O Hf Hf O O O Hf Hf Hf O Hf O Hf O O O Hf O Hf O O O O O Hf O O O O O Hf O O Hf O Hf O O O Hf O O Hf Hf O Eu Y O Y O O O Y O O Eu O O Y O Y O O O Y", "tags": "11001100000011010001100001110101101101101100000100001011100001010101011112222112122221212122212121222122211211112112121221211112221211111111221211111111111111111111", "positions_angstrom": [[1.05, 4.31, 11.023], [3.488, 5.181, 10.334], [2.245, 6.961, 5.825], [9.739, 0.756, 5.038], [1.226, 1.02, 10.78], [6.218, 10.317, 10.325], [4.377, 3.445, 6.606], [8.325, 4.834, 6.386], [2.793, 5.748, 6.753], [3.972, 4.904, 5.974], [1.731, 2.239, 8.676], [9.006, 8.667, 5.366], [1.227, 9.662, 13.219], [7.66, 9.776, 12.395], [6.05, 4.673, 8.614], [7.477, 0.337, 11.22], [5.438, 9.182, 6.442], [8.047, 7.608, 6.163], [8.058, 1.578, 6.809], [3.15, 2.708, 10.896], [3.911, 7.736, 10.558], [2.16, 9.079, 7.575], [0.265, 2.458, 6.615], [9.608, 6.411, 8.397], [4.755, 3.789, 8.166], [6.771, 3.918, 9.862], [3.033, 4.495, 12.864], [10.461, 0.019, 10.712], [3.973, 8.956, 5.767], [9.802, 5.659, 12.45], [6.451, 1.424, 6.686], [7.1, 1.883, 11.604], [2.718, 1.547, 16.301], [10.213, 9.863, 7.245], [10.04, 4.865, 11.039], [9.021, 3.612, 11.1], [1.187, 9.284, 5.168], [5.607, 6.128, 9.191], [3.279, 3.054, 16.238], [9.506, 5.06, 7.499], [9.562, 5.955, 9.935], [2.673, 4.204, 11.309], [5.422, 9.258, 8.085], [1.712, 4.614, 7.225], [3.032, 2.526, 6.492], [6.487, 8.022, 6.036], [5.645, 2.652, 5.974], [4.045, 6.467, 9.532], [9.346, 2.083, 5.949], [3.34, 6.514, 8.066], [2.411, 8.58, 6.039], [6.914, 4.845, 7.233], [3.895, 7.138, 13.304], [8.411, 7.38, 7.772], [0.446, 9.394, 9.681], [8.938, 0.478, 10.415], [2.516, 1.574, 9.938], [0.404, 7.352, 8.168], [8.251, 6.157, 5.449], [1.647, 2.975, 7.247], [6.047, 0.08, 5.883], [3.081, 7.784, 12.004], [5.942, 1.275, 8.219], [7.397, 3.432, 11.285], [10.173, 9.781, 5.624], [5.249, 0.076, 9.072], [8.738, 3.546, 5.465], [3.715, 0.537, 9.494], [0.667, 8.96, 8.189], [6.948, 4.33, 12.596], [1.76, 6.894, 11.827], [4.314, 0.835, 18.599], [3.628, 6.163, 17.586], [2.02, 3.949, 22.194], [9.017, 3.943, 22.2], [0.268, -0.193, 21.902], [0.273, 6.532, 23.295], [7.309, 7.598, 19.641], [2.028, 3.694, 20.151], [7.271, 5.058, 21.915], [7.064, 7.6, 15.914], [7.271, -0.191, 21.909], [5.522, 5.389, 23.726], [0.252, 2.529, 21.711], [3.769, 1.279, 23.295], [5.297, 6.39, 15.69], [2.018, 0.139, 23.712], [9.919, 6.129, 14.877], [5.517, 2.577, 23.68], [1.928, 8.847, 20.071], [2.028, 7.832, 23.658], [3.787, 7.781, 21.707], [0.264, 1.281, 23.294], [1.83, 1.337, 19.364], [3.778, 6.534, 23.294], [10.25, 0.85, 17.184], [9.024, 7.83, 23.672], [2.217, 9.054, 16.036], [2.024, 5.392, 23.718], [2.011, 2.579, 23.661], [5.523, 9.194, 22.19], [9.014, -0.191, 18.378], [9.02, 0.134, 23.72], [3.772, -0.191, 21.9], [5.528, 7.831, 23.67], [7.389, 2.464, 19.539], [5.6, 9.88, 18.123], [5.523, 3.943, 22.203], [7.657, 6.069, 17.067], [3.603, 2.445, 19.581], [1.717, 6.251, 19.334], [1.742, 5.307, 17.44], [5.514, 0.134, 23.718], [8.993, 3.798, 20.038], [0.21, 3.824, 17.99], [7.267, 1.28, 23.302], [5.504, 3.28, 19.943], [9.019, 9.193, 22.193], [1.076, 0.482, 14.083], [9.026, 5.387, 23.724], [3.777, 2.53, 21.714], [0.135, 8.986, 18.07], [3.775, 5.056, 21.91], [0.315, 7.654, 19.585], [5.706, 8.996, 19.969], [7.302, 6.558, 14.098], [3.497, 3.571, 17.843], [9.01, 2.577, 23.678], [7.265, 2.527, 21.717], [2.021, 9.198, 22.187], [9.001, 9.028, 20.076], [0.269, 5.055, 21.909], [3.711, 7.759, 16.209], [3.834, 8.758, 17.997], [0.334, 2.581, 19.607], [8.974, 6.445, 19.652], [9.213, 1.3, 19.687], [5.87, 6.317, 19.228], [8.673, 4.946, 13.98], [8.638, 8.661, 15.297], [0.267, 7.78, 21.709], [7.275, 6.534, 23.302], [9.018, 5.029, 18.236], [7.277, 7.778, 21.712], [8.89, 8.183, 13.153], [0.205, 7.996, 16.032], [0.652, 8.269, 13.891], [5.562, 4.921, 17.465], [2.021, 6.523, 15.776], [7.489, 8.728, 17.922], [2.63, 9.32, 12.442], [5.06, 5.29, 13.768], [7.1, 0.788, 18.395], [1.917, 3.899, 15.8], [3.719, 7.237, 19.599], [7.45, 3.672, 17.983], [5.54, 8.951, 16.215], [0.478, 1.994, 15.48], [9.417, 3.325, 14.678], [2.175, -0.179, 17.828], [4.607, 3.694, 15.532], [10.448, 9.738, 12.131], [-0.014, 6.356, 17.564], [1.401, 5.952, 13.711]]}, "run_times": ["melt and quench of 2 cells with the learned potential PET-MAD, 64 runs (164 atoms): 2,312 to 5,777 s each on 4 vCPUs (AMD EPYC, Intel Xeon).", "r²SCAN relaxation in VASP, 128 runs (164 atoms): 1,114 to 4,416 s each on 16 vCPUs (AMD EPYC, Intel Xeon).", "HSE06 single point in VASP, 4 runs (164 atoms): 1,417 to 2,151 s each on 16 vCPUs (AMD EPYC)."]}